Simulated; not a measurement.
{"formula": "SrLaPt2In4", "space_group": "Amm2", "property": "Bader charges", "method": {"name": "r²SCAN, with Bader's analysis of the density", "program": "our DFT code", "known_error": "In our tests on over 100 crystals, our DFT code's and VASP's mean charges of an element differed by 0.01 e in the median, and by about 0.3 e at most, in perchlorates, where our DFT code's match a calculation with all the electrons."}, "notes": ["Sites are numbered by element in the order of the structure's list, and are given only where an element's atoms differ by 0.05 e or more.", "A Bader charge is not an oxidation state: in a salt it's usually smaller, and in an alloy it also counts how the atoms share the space.", "Our own script averages the atoms' charges, and gives any maximum of the density on a bond between two like atoms of a non-metal or metalloid to those atoms.", "Electrons between the atoms, as in an electride, count as an atom's unless the density has a maximum there.", "The values leave out spin–orbit coupling."], "structure": {"cell": {"a": 7.796, "b": 4.534, "c": 10.926}, "sites": [["Sr", "2a", 0, 0, 0], ["La", "2b", 0.5, 0, 0.1326], ["Pt", "2a", 0, 0, 0.282], ["Pt", "2b", 0.5, 0, 0.8509], ["In", "4c", 0.1967, 0, 0.7146], ["In", "4c", 0.3024, 0, 0.4193]], "relaxed_in": "r²SCAN", "starting_structure": "a calculated one from the Open Quantum Materials Database"}, "values": {"mean_charges_e": {"Sr": 1.36, "La": 1.5, "Pt": -1.55, "In": 0.06}, "charges_of_unlike_sites_e": {"Pt1": -1.52, "Pt2": -1.58}, "mean_basin_volumes_Å3": {"Sr": 18.9, "La": 23.6, "Pt": 27.3, "In": 24.0}}, "ground_state": {"method": "r²SCAN", "program": "our DFT code", "energy_above_hull_meV_per_atom": 11, "magnetic_order": "none"}, "run_times": {"this_property": ["Our DFT code, r²SCAN single point with Bader charges (8 atoms, 540 k-points): 53 s on 4 vCPUs (AMD EPYC)."]}}